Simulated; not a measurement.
{"formula": "CaGa2SiO6", "space_group": "C2/c", "property": "band gap under pressure", "method": {"name": "r²SCAN, from cells of slightly less and more volume with the shape and atoms relaxed, at 0 K", "program": "dft", "known_error": "In our tests of r²SCAN on nine mostly stiff crystals without moments, the gap's dE/d ln V was on average 1.0 eV from the measured one and its dE/dP 7 meV per GPa, though a soft crystal's error per GPa can be many times that."}, "notes": ["The remaining notes are on the crystal's structure and ground state.", "The gap in r²SCAN is typically 20 to 30% too narrow, by our tests."], "caution": "Some of these results are doubtful; see the notes after them.", "values": {"gap_slope_with_pressure_meV_per_GPa": null, "gap_slope_with_log_volume_eV": null, "least_direct_gap_slope_with_log_volume_eV": -1.4, "hydrostatic_bulk_modulus_GPa": 66.4}, "structure": {"cell": {"a": 10.602, "b": 8.864, "c": 6.085, "beta": 117.8}, "sites": [["Ca", "4e", 0, 0.1877, 0.25], ["Ga", "8f", 0.1972, 0.4415, 0.1683], ["Si", "4e", 0, 0.8196, 0.25], ["O", "8f", 0.0968, 0.2723, 0.0009], ["O", "8f", 0.1048, 0.077, 0.6838], ["O", "8f", 0.1604, 0.4145, 0.4331]], "relaxed_in": "r²SCAN", "starting_structure": "a calculated one from the Alexandria database"}, "ground_state": {"method": "r²SCAN", "program": "dft", "energy_above_hull_meV_per_atom": 73, "band_gap_eV": 3.77, "magnetic_order": "none"}, "notes_on_the_results": {"notes": ["With 2% less and more volume (steps of 0.02 in ln V), and the shape and atoms relaxed, the pressure changes by +1.41 and −1.25 GPa, which is a bulk modulus of 66.4 GPa. Each 1% of volume changes a by 0.53%, b by 0.39% and c by 0.24%, and the angles too.", "The r²SCAN gap changes by +38 meV when squeezed and by −29 meV when stretched. Those make no single slope. The squeezed side alone gives a dE/d ln V of −1.88 eV and the stretched side −1.44, and neither counts as a result.", "The least direct gap changes by +32 meV when squeezed and by −24 meV when stretched, so its dE/d ln V is −1.40 eV and its dE/dP is 21.1 meV per GPa.", "Its elastic constants didn't settle whether the structure is mechanically stable, and these results are for it with its symmetry kept."]}, "run_times": {"this_property": ["r²SCAN relaxation in a fixed cell, 9 runs (20 atoms, 150 k-points): from 18 s (4 steps) to 24 s (5 steps) on 16 vCPUs, summing to 3.2 min.", "r²SCAN single point with band energies, 3 runs (20 atoms, 36 k-points, bands at 59 k-points): 8 to 9 s each on 16 vCPUs, summing to 25 s.", "Together these used 58 vCPU-minutes."]}}